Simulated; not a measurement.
{"formula": "Cr23C6", "space_group": "Fm-3m", "property": "a calculation that gave no result", "of": {"calculation": "the Raman spectrum"}, "method": {"name": "the Raman spectrum, for the crystal as relaxed in r²SCAN", "program": "dft"}, "notes": ["The remaining notes are on the crystal's structure and ground state.", "r²SCAN puts the magnetic metals Cr, Fe and Co too low in energy beside many of their compounds, so one that has been made can seem unstable, most of all where that element is among its competing phases.", "r²SCAN can give a metal moments that are too large, or that the real one lacks, and can choose the wrong order."], "caution": "The crystal's structure or ground state is in some doubt; see the notes after the results.", "structure": {"cell": {"a": 10.715}, "sites": [["Cr", "4a", 0, 0, 0], ["Cr", "8c", 0.25, 0.25, 0.25], ["Cr", "32f", 0.3824, 0.3824, 0.3824], ["Cr", "48h", 0, 0.17, 0.17], ["C", "24e", 0.2733, 0, 0]], "relaxed_in": "r²SCAN", "starting_structure": "a measured one from the Crystallography Open Database"}, "ground_state": {"method": "r²SCAN", "program": "dft", "energy_above_hull_meV_per_atom": 95, "magnetic_order": "ferrimagnetic", "kind_of_order_is_decided_in_this_method": false}, "notes_on_the_results": {"notes": ["It was stopped before it finished.", "The remaining notes are on the crystal's structure and ground state.", "The magnetic order is undecided, since most of the net moment is that of Cr spins, alone or in chains or layers, on which the other spins' couplings largely cancel, and no order was obtained that differs only in that these alternate.", "In its magnetic order, a distortion strains the crystal by up to 0.3% and shifts atoms by up to 0.07 Å, which is averaged out in the structure that is given."]}, "run_times": {"this_calculation": ["r²SCAN finite-difference Γ-point phonons with their ground state, unfinished (29 atoms, 7×7×7 k-mesh, spin-polarised): 20 h on 16 vCPUs (AMD EPYC)."]}}